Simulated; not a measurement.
{"formula": "Cs2KCa2Cl7", "space_group": "I4/mmm", "property": "effective masses", "method": {"name": "r²SCAN+rVV10 without spin–orbit coupling or phonons, as the bare bands' conductivity masses, averaged over each edge's carriers at 300 K", "program": "The DFT code and BoltzTraP2 26.3.1", "known_error": "We have no test on bands as narrow as its holes', whose masses depend strongly on the functional, and whose real carriers often hop as small polarons, while in our tests the electrons' masses of 12 semiconductors were 8% off HSE06's."}, "notes": ["A carrier's mass is the harmonic mean over directions.", "The distance to the next band is the least at one k-point, among the states within 0.1 eV of the edge.", "Coordinates of k are in the reciprocal axes of the conventional cell.", "The remaining notes are on the crystal's structure and ground state.", "The gap of a halide in r²SCAN+rVV10 is typically 25 to 35% too narrow, by our tests."], "values": {"electron_mass_mₑ": 0.46, "electron_masses_by_direction_mₑ": {"in the ab plane": 0.44, "along c": 0.5}, "electron_density_of_states_mass_mₑ": 0.45, "effective_density_of_conduction_states_at_300_K_per_cm3": 7.5e+18, "conduction_bottom_at": "Γ", "distance_to_the_next_conduction_band_eV": 0.33, "hole_mass_mₑ": 6.0, "hole_masses_by_direction_mₑ": {"in the ab plane": 4.2, "along c": 33}, "hole_density_of_states_mass_mₑ": 13, "effective_density_of_valence_states_at_300_K_per_cm3": 1.1e+21, "valence_top_at": "zone-boundary point k = (0.5, 0.5, 0)", "distance_to_the_next_valence_band_eV": 0.0}, "structure": {"cell": {"a": 5.323, "c": 27.57}, "sites": [["Cs", "4e", 0, 0, 0.1817], ["K", "2a", 0, 0, 0], ["Ca", "4e", 0, 0, 0.4029], ["Cl", "2b", 0, 0, 0.5], ["Cl", "4e", 0, 0, 0.3053], ["Cl", "8g", 0, 0.5, 0.0919]], "relaxed_in": "r²SCAN+rVV10", "starting_structure": "a calculated one from the Alexandria database"}, "ground_state": {"method": "r²SCAN+rVV10", "program": "dft", "energy_above_hull_meV_per_atom": 42, "magnetic_order": "none"}, "run_times": {"this_property": ["r²SCAN+rVV10 single point with band energies, 3 runs (12 atoms, 25 k-points): from 8 s (bands at 1 k-point) to 21 s (bands at 21 k-points) on 4 vCPUs (Intel Xeon), summing to 46 s.", "r²SCAN+rVV10 single point with band energies, 4 runs (12 atoms, 25 k-points): from 12 s (bands at 320 k-points) to 34 s (bands at 125 k-points) on 16 vCPUs, summing to 99 s.", "BoltzTraP2, band interpolation and Boltzmann transport (12 atoms, 10 bands, 272 irreducible k-points): 6 s on 4 vCPUs (AMD EPYC).", "Together these used 30 vCPU-minutes."]}}